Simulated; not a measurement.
{"formula": "SrCa4Ir", "space_group": "Immm", "property": "optical response and colour of a metal", "method": {"name": "r²SCAN", "program": "dft", "known_error": "In our tests on 21 metals, its reflectance near 633 nm missed the measured one by 4 percentage points in the median, but by 19 to 28 in copper, TiN and AuAl₂, and in an earlier test by 38 in VN."}, "notes": ["The spectrum is that of independent particles, without local fields or spin–orbit coupling. The free electrons' damping isn't calculated, but taken as 0.1 eV. The transitions between bands are smeared by 0.1 eV, and their lifetimes, which would smooth peaks and dips, are left out.", "A reflectance is a flat surface's at normal incidence, and the colour is that of its mirror reflection in daylight. They and ε are means over polarisations. The film is free-standing and has that mean ε, and the sunlight is AM1.5G. The sphere is far smaller than the wavelength, and a value for a range is a mean over photon energy.", "The lowest plasmon is taken as the first energy at which ε₁ rises through zero with an ε₂ under 2, or under 5 if that zero is sharp. The strongest peak of energy loss can lie far higher. Over 8 eV ε₁ often grazes zero, so the plasmon can be many eV wide, and another zero could have counted. Its energy hasn't been tested against measurement."], "values": {"unscreened_plasma_energy_of_free_electrons_eV": 3.0, "least_unscreened_plasma_energy_over_polarisations_eV": 2.47, "polarisation_of_plasmon_and_onset": "along a", "lowest_plasmon_eV": 8.49, "interband_onset_eV": null, "reflectance_percent": {"450 nm": 39, "550 nm": 53, "633 nm": 58, "650 nm": 60}, "permittivity_at_633_nm": {"ε1": -4.9, "ε2": 6.0}, "interband_ε2": {"0.5 eV": 73, "0.75 eV": 33, "1 eV": 18, "1.25 eV": 11, "1.5 eV": 9.0, "2 eV": 5.8, "3 eV": 4.0, "5 eV": 2.7}, "plasmonic_quality_−ε1/ε2_at_633_nm": 0.82, "colour_CIELAB": {"L*": 78, "a*": -1, "b*": 13, "C*": 13}, "sunlight_absorbed_by_an_opaque_piece_percent": 38, "daylight_through_a_10_nm_film_percent": 56, "width_of_hyperbolic_range_eV": 0.0, "absorption_of_a_small_sphere_in_water_um2_per_um3": {"400 to 700 nm": 49, "700 to 1350 nm": 9.3}, "mean_interband_ε2_from_800_to_2500_nm": 25}, "structure": {"cell": {"a": 6.338, "b": 7.962, "c": 18.245}, "sites": [["Sr", "4i", 0, 0, 0.2074], ["Ca", "4g", 0, 0.2184, 0], ["Ca", "4j", 0.5, 0, 0.3608], ["Ca", "8l", 0, 0.2413, 0.4023], ["Ir", "4f", 0.2829, 0.5, 0]], "relaxed_in": "r²SCAN", "starting_structure": "a calculated one from the Alexandria database"}, "ground_state": {"method": "r²SCAN", "program": "dft", "energy_above_hull_meV_per_atom": 48, "magnetic_order": "none"}, "notes_on_the_results": {"notes": ["The free electrons' plasma energy is 3.00 eV (3.8 along a, 2.5 along b and 2.5 along c). The plasmon is given for light polarised along a, where the crystal conducts best. With the transitions between bands, the lowest plasmon lies at 8.49 eV, where that polarisation's ε₁ rises through zero and ε₂, with the free electrons' part, is 0.67.", "Up to 8 eV, the mean ε₂ of the transitions between bands has a local peak of 3.9 at 4.2 eV. For light polarised along a, the ε₂ of the transitions between bands is already over 1 at 0.3 eV, the lowest energy that is looked at, so no onset is given. A clear window, in which it stays under 1 just above the plasmon, is looked for only where the plasmon lies under 5 eV.", "At 633 nm, by axis, ε is −3.9 + 8.1i along a, −4.8 + 4.8i along b and −6.0 + 5.1i along c. Depending on the polarisation, it reflects 51% along a, 59% along b and 64% along c, a contrast of 13 points.", "Between 0.5 and 5 eV, a small sphere of it in water absorbs with its most prominent peak at 3.52 eV, where its cross-section for each volume is 81 μm² per μm³ and ε is −1.8 + 2.9i for the polarisation that absorbs most. The sphere's plasmon needs ε₁ near −3.5 and a small ε₂.", "From 3.69 eV to 4.23 eV, ε₁ is negative for one polarisation and positive for another, and that is the widest of several such stretches. But to count as hyperbolic it has to be larger in size than ε₂ in both, and no such range is 0.05 eV wide. Within that stretch it comes nearest at 4.03 eV, where ε is −0.64 + 2.5i along a, 0.94 + 3.5i along b and 0.10 + 2.9i along c."]}, "run_times": {"this_property": ["r²SCAN single point with independent-particle optics (12 atoms, 144 k-points, 250 bands, k·p interpolation between the k-points): 3.3 min on 4 vCPUs (AMD EPYC)."]}}